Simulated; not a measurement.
{"material": "amorphous Al₂O₃", "defect": "Sr in place of Al", "method": "These results are calculated by density functional theory, in the hybrid HSE06 unless a key names another functional. The film is modelled by 6 periodic cells, with no surface, which were chosen from 8 for a low energy and a wide gap. First the learned potential PET-MAD-S 1.6 quenched them from the melt at about 60 K/ps, with springs to keep hot anions from pairing. r²SCAN then aged each by keeping whichever of over 100 local disturbances lowered it, and r²SCAN+rVV10 relaxed it to zero stress. Plain r²SCAN then relaxed its atoms once more. Each site is a random Al atom of a cell. The film only relaxes about the defect, and isn't melted or annealed with it, so an impurity that was there during growth may be bonded otherwise. Our plane-wave PAW DFT code relaxed each charge at fixed volume and spin, first in r²SCAN (500 eV) from distorted starts and from the neighbouring charges' structures, and then in HSE06 (450 eV) from the best of those, at the k-point (¼, ¼, ¼), with Γ too for the band edges. Spin–orbit coupling and zero-point motion are left out. Charged cells have Kumagai and Oba's correction, and vertical levels that of Gake et al., both in our own code, with the film's dielectric constants from perturbation theory in r²SCAN, at Γ in one to three of its cells.", "known_error": "In our tests, mostly on vacancies, H and main-group guests in oxides and nitrides, a site's thermodynamic level in HSE06 moved by 0.05 eV in VASP at the same structures (root mean square), by 0.2 in a cell four times as large, and by 0.2 with 60% more starts, which moved a mean of six sites by 0.1. Most hardly moved, and a few by 1 eV or more. Those starts moved HSE06's vertical levels by 0.4 eV, and formation energies in both HSE06 and r²SCAN by 0.2, apart from two sites in Si₃N₄. Where we compared them, HSE06's gaps of such cells lay from about 1.5 eV under measured ones (SiO₂ and AlN) to about 1 over (Nb₂O₅), so whether a level near an edge is in a real film's gap isn't settled.", "check_against_measurements": "In HSE06, eleven vertical levels in amorphous oxides were 0.9 eV from measured absorption, photoemission and detrapping energies (root mean square), which misses our bar of 0.6, though an absorption also has the attraction that these leave out. The error in a change was 1.2 eV, against 2.1 for predicting none. HSE06's thermodynamic levels in two silicate glasses failed against redox potentials in melts: under 80% of pairs were in order, and changes were worse than predicting none. A melt compensates each charge and these cells don't, and the errors follow the defect's charge, by about 1 eV for each unit.", "definitions": "A level is the Fermi level at which two relaxed charges are equal in energy, whatever barrier lies between them. A vertical level keeps the atoms of its first charge, and has no attraction between electron and hole. Each method's edges are its own highest filled and lowest empty levels of the same cell with nothing added. They can be tail states, and they and the film's own traps can lie on the miscoordinated atoms that a fast quench leaves. U is the level at which a charge gains an electron less that at which it loses one. It is given only at sites where every carrier is on or beside the defect, and the spin on the Sr changes in both steps with no bond between anions made or broken, so its mean needn't be the difference of the mean levels. A carrier counts as spread if under about half of it lies in a sphere of 15 atoms' volume. So small a cell can't hold a shallow, hydrogen-like state. A state with no unpaired electron is spin-restricted. Each method has its own state of each charge, which is the lowest that it found, except that one with a spread carrier has to be 0.7 eV lower to count, and one with a carrier trapped elsewhere 0.5 eV. Charges that weren't tried can be lower, as the film itself can trap further carriers. A bond is any contact within 0.45 Å of the covalent radii's sum that no third atom bridges at over 80°. Formation energies have the Fermi level at the method's own valence edge, and exchange atoms with fcc Sr and fcc Al. They leave out what the glass itself gained, where undoing the defect shows a gain. If the Sr held all the change, its formal valence would be the charge plus 3.", "charges_tried": ["0", "−1"], "sites": 6, "levels": [{"charges": "0/−1", "above_valence_edge_in_hse06_ev": {"mean": 1.07, "standard_deviation": 0.21, "sites": 6}, "below_conduction_edge_in_hse06_ev": {"mean": 4.39, "standard_deviation": 0.26, "sites": 6}, "above_valence_edge_by_site_in_hse06_ev": [1.01, 0.92, 1.1, 1.46, 0.85, 1.09], "above_valence_edge_where_all_carriers_are_on_or_beside_the_defect_in_hse06_ev": {"mean": 1.01, "standard_deviation": 0.11, "sites": 4}, "above_valence_edge_in_r2scan_ev": {"mean": 0.35, "standard_deviation": 0.38, "sites": 6}, "notes_on_hse06": ["At 4 of the 6 sites the spin changes on the atoms beside the Sr, and hardly on the Sr itself.", "At 2 of the 6 sites a carrier lies mainly on the film's atoms beyond the defect's first neighbours at charge 0, in a trap that the film has anyway or that the defect made."]}], "vertical_levels": [{"from_charge": "0", "to_charge": "−1", "above_valence_edge_in_hse06_ev": {"mean": 2.89, "standard_deviation": 0.28, "sites": 4}, "below_conduction_edge_in_hse06_ev": {"mean": 2.56, "standard_deviation": 0.26, "sites": 4}, "above_valence_edge_by_site_in_hse06_ev": [2.99, null, 3.07, null, 2.47, 3.03], "notes_on_hse06": ["At 2 of the 6 sites there is no value, as a carrier lay away from the defect, the orbital nearest the gap wasn't the defect's, the changed state wasn't found on it, or a calculation failed. The mean leaves such sites out."]}, {"from_charge": "−1", "to_charge": "0", "above_valence_edge_in_hse06_ev": {"mean": -0.11, "sites": 1}, "below_conduction_edge_in_hse06_ev": {"mean": 5.39, "sites": 1}, "above_valence_edge_by_site_in_hse06_ev": [null, null, null, null, null, -0.11], "notes_on_hse06": ["At 5 of the 6 sites there is no value, as a carrier lay away from the defect, the orbital nearest the gap wasn't the defect's, the changed state wasn't found on it, or a calculation failed. The mean leaves such sites out.", "At 1 of the 6 sites it lies within the valence band."]}], "states_in_hse06": [{"charge": "0", "sites_by_where_its_carriers_lie": {"on or beside the defect": 4, "some trapped elsewhere in the film": 2}, "sites_where_it_is_the_lowest_of_the_charges_tried_somewhere_in_the_gap": 6, "sites_by_unpaired_electrons": {"1": 6}, "sites_by_element_with_most_spin": {"O": 6}, "the_guests_spin_and_bonds_are_of": "the 4 of these sites with no carrier elsewhere", "spin_on_the_added_Sr_where_the_state_has_unpaired_electrons": {"mean": 0.0, "standard_deviation": 0.0, "sites": 4}, "bonds_of_the_added_Sr": {"O": {"mean_number": 7.2, "mean_length_angstrom": 2.57}}, "formation_energy_in_r2scan_ev": {"mean": 3.9, "standard_deviation": 1.47, "sites": 6}}, {"charge": "−1", "sites_where_it_is_the_lowest_of_the_charges_tried_somewhere_in_the_gap": 6, "sites_by_unpaired_electrons": {"0": 6}, "bonds_of_the_added_Sr": {"O": {"mean_number": 6.5, "mean_length_angstrom": 2.47}}, "formation_energy_in_r2scan_ev": {"mean": 4.25, "standard_deviation": 1.5, "sites": 6}}], "film": {"cells": 6, "atoms_in_a_cell": {"Al": 44, "O": 66}, "atoms_of_all_its_cells_by_number_of_bonds_in_r2scan": {"Al": {"4": 123, "5": 122, "6": 19}, "O": {"2": 13, "3": 342, "4": 41}}, "density_in_r2scan_rvv10_g_per_cm3": 3.18, "static_dielectric_constant_in_r2scan": 7.95, "electronic_dielectric_constant_in_r2scan": 2.79, "gap_in_hse06_ev": 5.46, "gap_in_r2scan_ev": 4.36, "cells_found_to_trap_one_hole_stably_with_nothing_added_in_hse06": "6 of 6", "level_of_that_hole_above_valence_edge_in_hse06_ev": {"mean": 0.62, "standard_deviation": 0.25, "sites": 6}, "cells_found_to_trap_one_electron_stably_with_nothing_added_in_hse06": "0 of 6"}, "run_times": ["a batch of r²SCAN relaxations in our DFT code, 55 runs (110 atoms): 11 to 654 s each on 16 vCPUs (AMD EPYC).", "a batch of r²SCAN single points in our DFT code, 6 runs (110 atoms): 9 to 12 s each on 16 vCPUs (AMD EPYC).", "a batch of HSE06 relaxations in our DFT code, 28 runs (110 atoms): 52 to 1,351 s each on 16 vCPUs (AMD EPYC).", "a batch of HSE06 single points in our DFT code, 11 runs (110 atoms): 19 to 315 s each on 16 vCPUs (AMD EPYC)."]}